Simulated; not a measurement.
{"material": "amorphous Al₀.₈Si₀.₂O₁.₃₇N₀.₁₅ on GaAs", "family": "amorphous insulators on silicon, germanium and other cubic channels", "design": {"channel": "GaAs", "host": "Al", "guest": "Si", "share": 0.2, "nitrogen": 0.1}, "what": "one periodic stack of amorphous Al₀.₈Si₀.₂O₁.₃₇N₀.₁₅ and GaAs(001), with two interfaces", "formula": "Al48Ga48As40N10O93Si12", "method": "A stack is periodic, with two abrupt interfaces on GaAs(001), and has no native oxide, interlayer, hydrogen or fixed charge. Both of the channel's faces end in Ga. The insulator has just enough extra anions to take the electrons of the faces' cut bonds. The insulator was melted and quenched between the faces by the learned potential PET-MAD, with every mass set to 25 u, under restraints that keep the channel whole, its back bonds free of anions, the anions apart and the film unpolarised. Then r²SCAN relaxed it for up to about eight steps at one k-point, with the channel's inner planes held, and lined up the two sides by the potentials at their atoms. The insulator's edges are medians over 6 cells of the glass alone, which PET-MAD quenched and r²SCAN relaxed. They are from PBE0 with 1/ε∞ of exact exchange, in one snapshot of PET-MAD's zero-point and 300 K vibrations. The channel's edges are HSE06's at r²SCAN's lattice, with the valence edge raised as spin–orbit coupling raises r²SCAN's. The code is our DFT code, but for the channel's lattice and spin–orbit shift and the glass's ε∞, which are VASP's.", "check_against_measurements": {"summary": "This method failed its check, against internal photoemission from one group on 12 channels and photoemission from seven groups on silicon. Between channels, a change in the insulator's conduction edge over the channel's valence edge was 0.68 eV off (root mean square), where 0.5 was allowed and predicting no change gives 0.70. A change of insulator was 0.69 eV off for electrons, against 0.64, and 0.87 for holes, against 0.92. Without silica, both were about twice as far off as predicting no change. Against internal photoemission, the conduction edges of insulators other than silica lay 0.5 eV too low on silicon, on average, and 0.5 eV too high on germanium. Barriers for holes were 0.7 eV too high on average, and Al₂O₃'s and HfO₂'s on silicon 0.9 to 2.3 eV too high. Nine of the alloy channels weren't compared, SiGe among them. The channel's gap, which the barrier for electrons subtracts, is unchecked, as are the density, the permittivity and the bonds.", "properties": {}}, "caveats": ["The potential feels no long-range field, and it sets where the ions near the interface end up, and so the interface's dipole. Melting eight pairs again in r²SCAN moved their mean barriers by up to 0.7 eV, and the standard errors leave that out.", "A stack has a gap if r²SCAN gives it over 0.3 eV at its one k-point. The others are averaged in, and the mean is unsound if they are the majority.", "By our own rule, a cell is partly crystallised if its cations' strongest Bragg peak is over half a perfect crystal's. Glassy ones have 0.15 to 0.4 of it, and some lie between.", "The hybrid's gaps of these glasses can miss those of real films by about 2 eV either way. Silica's is 9.9 eV against a measured 8.9 (Afanas'ev and Stesmans, 2000)."], "against_photoemission": "This very pair wasn't compared. In the check's Al₂O₃ on GaAs, the insulator's conduction edge over the channel's valence edge is 0.12 eV below one group's measured value, and the barrier for holes is 1.19 eV above what follows from that group's gap of the insulator. Nitrogen moves the valence edge, and this design may miss by another amount.", "this_stack": {"electron_barrier_ev": 2.648, "hole_barrier_ev": 3.143, "r2scan_gap_at_one_k_point_ev": 1.537}, "mean_of_all_stacks": {"electron_barrier_ev": 2.447, "hole_barrier_ev": 3.341, "percent_with_a_gap": 100.0}, "partly_crystallised": false, "strongest_bragg_peak_of_the_cations": 0.218, "mean_atom_of_the_channel_faces": {"bonds_to_insulator_anions": 2.062, "bonds_to_insulator_cations": 0.312, "bonds_along_the_face": 0.0, "share_with_under_four_bonds": 0.062}, "largest_force_left_ev_angstrom": 0.06, "quench_ps": 13.8, "structure_from_learned_potential": {"lattice_angstrom": [[11.336, 0.0, 0.0], [0.0, 11.336, 0.0], [0.0, 0.0, 31.791]], "sites_fractional": [["Ga", 0.9933, 0.9673, 0.4529], ["Ga", 0.31, 0.3067, 0.4554], ["Ga", 0.0132, 0.5089, 0.4408], ["Ga", 0.2386, 0.7145, 0.4483], ["Ga", 0.5161, 0.0341, 0.4506], ["Ga", 0.8175, 0.2907, 0.4521], ["Ga", 0.4987, 0.497, 0.4278], ["Ga", 0.722, 0.7087, 0.4397], ["As", 0.1421, 0.372, 0.405], ["As", 0.384, 0.1456, 0.4046], ["As", 0.1306, 0.8654, 0.4053], ["As", 0.3663, 0.6258, 0.393], ["As", 0.6442, 0.3613, 0.4007], ["As", 0.8861, 0.1204, 0.4073], ["As", 0.6244, 0.8809, 0.4073], ["As", 0.8767, 0.6214, 0.3968], ["Ga", 0.0054, 0.2457, 0.3594], ["Ga", 0.2515, 0.0023, 0.3604], ["Ga", 0.0046, 0.7542, 0.3566], ["Ga", 0.2465, 0.4954, 0.3538], ["Ga", 0.5072, 0.2509, 0.3556], ["Ga", 0.7528, 0.005, 0.3596], ["Ga", 0.5, 0.7567, 0.3567], ["Ga", 0.7494, 0.496, 0.3548], ["As", 0.125, 0.125, 0.312], ["As", 0.375, 0.375, 0.312], ["As", 0.125, 0.625, 0.312], ["As", 0.375, 0.875, 0.312], ["As", 0.625, 0.125, 0.312], ["As", 0.875, 0.375, 0.312], ["As", 0.625, 0.625, 0.312], ["As", 0.875, 0.875, 0.312], ["Ga", 0.0, 0.0, 0.2674], ["Ga", 0.25, 0.25, 0.2674], ["Ga", 0.0, 0.5, 0.2674], ["Ga", 0.25, 0.75, 0.2674], ["Ga", 0.5, 0.0, 0.2674], ["Ga", 0.75, 0.25, 0.2674], ["Ga", 0.5, 0.5, 0.2674], ["Ga", 0.75, 0.75, 0.2674], ["As", 0.125, 0.375, 0.2229], ["As", 0.375, 0.125, 0.2229], ["As", 0.125, 0.875, 0.2229], ["As", 0.375, 0.625, 0.2229], ["As", 0.625, 0.375, 0.2229], ["As", 0.875, 0.125, 0.2229], ["As", 0.625, 0.875, 0.2229], ["As", 0.875, 0.625, 0.2229], ["Ga", 0.0, 0.25, 0.1783], ["Ga", 0.25, 0.0, 0.1783], ["Ga", 0.0, 0.75, 0.1783], ["Ga", 0.25, 0.5, 0.1783], ["Ga", 0.5, 0.25, 0.1783], ["Ga", 0.75, 0.0, 0.1783], ["Ga", 0.5, 0.75, 0.1783], ["Ga", 0.75, 0.5, 0.1783], ["As", 0.125, 0.125, 0.1337], ["As", 0.375, 0.375, 0.1337], ["As", 0.125, 0.625, 0.1337], ["As", 0.375, 0.875, 0.1337], ["As", 0.625, 0.125, 0.1337], ["As", 0.875, 0.375, 0.1337], ["As", 0.625, 0.625, 0.1337], ["As", 0.875, 0.875, 0.1337], ["Ga", 0.9896, 0.0098, 0.0871], ["Ga", 0.2366, 0.2651, 0.0883], ["Ga", 0.9941, 0.5039, 0.089], ["Ga", 0.2483, 0.7557, 0.0881], ["Ga", 0.4962, 0.0036, 0.0894], ["Ga", 0.7492, 0.2518, 0.0879], ["Ga", 0.4888, 0.5095, 0.0904], ["Ga", 0.7477, 0.7551, 0.0922], ["As", 0.1219, 0.4078, 0.0393], ["As", 0.3545, 0.1241, 0.0502], ["As", 0.114, 0.8802, 0.0428], ["As", 0.3814, 0.6424, 0.0414], ["As", 0.6068, 0.3761, 0.0494], ["As", 0.8755, 0.1442, 0.0365], ["As", 0.6359, 0.8815, 0.0477], ["As", 0.8586, 0.6265, 0.0466], ["Ga", 0.0102, 0.2786, 0.9905], ["Ga", 0.2051, 0.0326, 0.9981], ["Ga", 0.998, 0.7333, 0.0045], ["Ga", 0.2757, 0.527, 0.9897], ["Ga", 0.4619, 0.2693, 0.009], ["Ga", 0.7346, 0.0163, 0.9978], ["Ga", 0.5333, 0.7493, 0.9997], ["Ga", 0.7186, 0.5062, 0.0063], ["O", 0.8908, 0.8478, 0.4738], ["O", 0.0718, 0.2624, 0.8469], ["N", 0.3416, 0.7182, 0.4926], ["N", 0.7612, 0.6755, 0.7528], ["O", 0.2728, 0.057, 0.8729], ["Al", 0.9793, 0.9846, 0.9246], ["O", 0.6369, 0.3376, 0.8182], ["O", 0.2298, 0.1539, 0.7559], ["O", 0.4434, 0.957, 0.6389], ["O", 0.2081, 0.3022, 0.9074], ["Si", 0.3279, 0.9001, 0.6639], ["O", 0.5043, 0.5447, 0.6262], ["O", 0.9253, 0.4063, 0.4762], ["Si", 0.7612, 0.2933, 0.6099], ["Al", 0.3506, 0.2107, 0.7829], ["O", 0.0446, 0.5095, 0.8809], ["O", 0.0395, 0.8716, 0.6062], ["O", 0.6876, 0.3889, 0.5068], ["O", 0.1164, 0.6083, 0.804], ["Al", 0.0104, 0.7319, 0.5914], ["O", 0.3025, 0.6346, 0.7298], ["Al", 0.3383, 0.0213, 0.5941], ["O", 0.5901, 0.0877, 0.8372], ["O", 0.7832, 0.3904, 0.9761], ["Al", 0.8014, 0.3649, 0.9239], ["Al", 0.0018, 0.806, 0.8515], ["O", 0.9642, 0.3299, 0.934], ["O", 0.6058, 0.5944, 0.4552], ["O", 0.2283, 0.3579, 0.6025], ["Al", 0.5918, 0.0856, 0.6035], ["Al", 0.2629, 0.9542, 0.9163], ["Al", 0.3828, 0.7652, 0.7464], ["O", 0.6504, 0.9534, 0.5899], ["Al", 0.5952, 0.3376, 0.7633], ["Si", 0.8628, 0.7628, 0.5133], ["O", 0.6815, 0.9041, 0.8903], ["Si", 0.6432, 0.617, 0.922], ["O", 0.6412, 0.4801, 0.7501], ["O", 0.4098, 0.9929, 0.4937], ["O", 0.2403, 0.4964, 0.5262], ["N", 0.0401, 0.3812, 0.6552], ["Al", 0.1034, 0.0062, 0.6114], ["O", 0.433, 0.3178, 0.752], ["Al", 0.6469, 0.9387, 0.8381], ["Si", 0.0141, 0.3898, 0.7106], ["Al", 0.0846, 0.1201, 0.7446], ["Al", 0.4908, 0.0353, 0.6846], ["N", 0.2878, 0.7685, 0.6484], ["Al", 0.7699, 0.5374, 0.7206], ["O", 0.6977, 0.4895, 0.9014], ["O", 0.6104, 0.6012, 0.9741], ["O", 0.7908, 0.8238, 0.5506], ["Al", 0.0755, 0.843, 0.7538], ["O", 0.0234, 0.1177, 0.6307], ["Al", 0.2779, 0.2672, 0.9544], ["O", 0.8928, 0.4491, 0.7235], ["O", 0.9756, 0.7024, 0.5353], ["O", 0.8339, 0.2217, 0.5074], ["O", 0.3407, 0.0007, 0.9641], ["N", 0.4521, 0.1236, 0.578], ["O", 0.7599, 0.6981, 0.9252], ["O", 0.2387, 0.9983, 0.6421], ["O", 0.3906, 0.0581, 0.793], ["Al", 0.6924, 0.2043, 0.8419], ["O", 0.8536, 0.4749, 0.8294], ["O", 0.0363, 0.4711, 0.5552], ["O", 0.7748, 0.6549, 0.4962], ["Si", 0.4737, 0.0612, 0.9521], ["O", 0.1019, 0.7109, 0.7227], ["Si", 0.1962, 0.4056, 0.6484], ["Al", 0.3555, 0.6685, 0.9032], ["Si", 0.8298, 0.7757, 0.7806], ["O", 0.3385, 0.6634, 0.8453], ["N", 0.5213, 0.6753, 0.8988], ["Al", 0.4109, 0.8475, 0.5174], ["Al", 0.939, 0.3344, 0.5282], ["N", 0.2542, 0.5826, 0.9356], ["O", 0.1966, 0.0648, 0.5691], ["O", 0.3395, 0.8775, 0.5672], ["Al", 0.9772, 0.5621, 0.8314], ["O", 0.083, 0.0454, 0.4888], ["Al", 0.1615, 0.586, 0.7523], ["Al", 0.7307, 0.1589, 0.6961], ["O", 0.5186, 0.3721, 0.6785], ["O", 0.7576, 0.8961, 0.8007], ["O", 0.1068, 0.6156, 0.4712], ["Al", 0.1597, 0.133, 0.5217], ["Al", 0.4327, 0.1312, 0.5229], ["Al", 0.6615, 0.5379, 0.5031], ["O", 0.9279, 0.8655, 0.8926], ["Si", 0.5184, 0.6193, 0.5839], ["O", 0.3836, 0.6472, 0.5711], ["O", 0.9028, 0.7125, 0.8229], ["O", 0.1542, 0.6815, 0.5736], ["O", 0.8464, 0.9476, 0.9583], ["Al", 0.1733, 0.3819, 0.5536], ["O", 0.6165, 0.5916, 0.8275], ["Al", 0.4369, 0.0234, 0.8457], ["Al", 0.9666, 0.225, 0.659], ["O", 0.3431, 0.3759, 0.9865], ["Al", 0.7052, 0.4669, 0.8435], ["O", 0.5651, 0.831, 0.5231], ["O", 0.4803, 0.0188, 0.9038], ["Al", 0.96, 0.15, 0.8388], ["Al", 0.5165, 0.8518, 0.9028], ["Al", 0.2169, 0.6697, 0.6823], ["Al", 0.2815, 0.7483, 0.5917], ["Al", 0.9679, 0.4727, 0.6087], ["Si", 0.4109, 0.2991, 0.6991], ["Al", 0.2105, 0.7392, 0.8253], ["O", 0.621, 0.0893, 0.6615], ["O", 0.6515, 0.2232, 0.7365], ["O", 0.6153, 0.7197, 0.5912], ["O", 0.7583, 0.2685, 0.8856], ["O", 0.6955, 0.1963, 0.5777], ["Al", 0.7924, 0.8435, 0.9189], ["Si", 0.5984, 0.4617, 0.6502], ["Al", 0.8521, 0.0245, 0.7738], ["O", 0.4039, 0.4394, 0.4725], ["Al", 0.683, 0.2399, 0.5226], ["O", 0.0165, 0.2396, 0.7156], ["Al", 0.4932, 0.7035, 0.8359], ["O", 0.5702, 0.1594, 0.4948], ["Si", 0.6518, 0.8374, 0.5633], ["O", 0.498, 0.7049, 0.775], ["O", 0.3299, 0.265, 0.8319], ["O", 0.4231, 0.2014, 0.9525], ["Al", 0.2889, 0.9874, 0.7569], ["O", 0.536, 0.8584, 0.9586], ["O", 0.1593, 0.1867, 0.9791], ["O", 0.0003, 0.0832, 0.7892], ["O", 0.2986, 0.2121, 0.5054], ["N", 0.3871, 0.9149, 0.7146], ["O", 0.1205, 0.7294, 0.8747], ["O", 0.826, 0.066, 0.7234], ["O", 0.2844, 0.3459, 0.6829], ["O", 0.1987, 0.5453, 0.6532], ["O", 0.2813, 0.8282, 0.7819], ["O", 0.9217, 0.8646, 0.7567], ["N", 0.5018, 0.8672, 0.8421], ["Al", 0.0647, 0.3566, 0.8925], ["O", 0.4112, 0.1594, 0.6955], ["O", 0.1244, 0.9627, 0.9435], ["O", 0.5938, 0.0858, 0.9786], ["Al", 0.1098, 0.6024, 0.5281], ["O", 0.8127, 0.1285, 0.8185], ["O", 0.0153, 0.6736, 0.9543], ["Al", 0.3767, 0.5704, 0.5149], ["O", 0.539, 0.5532, 0.5375], ["O", 0.0924, 0.8493, 0.8109], ["Al", 0.2219, 0.2061, 0.8621], ["O", 0.8722, 0.3568, 0.5826], ["O", 0.9787, 0.0925, 0.8882], ["O", 0.3382, 0.8247, 0.9069], ["O", 0.6987, 0.5353, 0.6729], ["Al", 0.1096, 0.6223, 0.9159], ["O", 0.1382, 0.9712, 0.7329], ["O", 0.1195, 0.4477, 0.7369], ["O", 0.6588, 0.3922, 0.6113], ["N", 0.8092, 0.2473, 0.656], ["O", 0.0835, 0.2682, 0.5317], ["Al", 0.6238, 0.6188, 0.7733], ["O", 0.9439, 0.6177, 0.6187]]}, "structure_after_r2scan": {"lattice_angstrom": [[11.336, 0.0, 0.0], [0.0, 11.336, 0.0], [0.0, 0.0, 31.791]], "sites_fractional": [["Ga", 0.9893, 0.9632, 0.4523], ["Ga", 0.3116, 0.3001, 0.4548], ["Ga", 0.0123, 0.5044, 0.441], ["Ga", 0.2379, 0.7086, 0.4484], ["Ga", 0.5175, 0.0265, 0.4499], ["Ga", 0.8079, 0.2973, 0.4543], ["Ga", 0.4977, 0.4939, 0.427], ["Ga", 0.722, 0.7054, 0.4399], ["As", 0.1418, 0.3678, 0.4053], ["As", 0.385, 0.1406, 0.4045], ["As", 0.1296, 0.8623, 0.4056], ["As", 0.3653, 0.6238, 0.3927], ["As", 0.6429, 0.3602, 0.3995], ["As", 0.8809, 0.1214, 0.4089], ["As", 0.6257, 0.877, 0.4069], ["As", 0.8766, 0.6191, 0.3971], ["Ga", 0.003, 0.2432, 0.3603], ["Ga", 0.2499, 0.0001, 0.3607], ["Ga", 0.0041, 0.7529, 0.3567], ["Ga", 0.2442, 0.4928, 0.3539], ["Ga", 0.5052, 0.2491, 0.3553], ["Ga", 0.7537, 0.0051, 0.3598], ["Ga", 0.4998, 0.7555, 0.3567], ["Ga", 0.7491, 0.4959, 0.3544], ["As", 0.125, 0.125, 0.312], ["As", 0.375, 0.375, 0.312], ["As", 0.125, 0.625, 0.312], ["As", 0.375, 0.875, 0.312], ["As", 0.625, 0.125, 0.312], ["As", 0.875, 0.375, 0.312], ["As", 0.625, 0.625, 0.312], ["As", 0.875, 0.875, 0.312], ["Ga", 0.0, 0.0, 0.2674], ["Ga", 0.25, 0.25, 0.2674], ["Ga", 0.0, 0.5, 0.2674], ["Ga", 0.25, 0.75, 0.2674], ["Ga", 0.5, 0.0, 0.2674], ["Ga", 0.75, 0.25, 0.2674], ["Ga", 0.5, 0.5, 0.2674], ["Ga", 0.75, 0.75, 0.2674], ["As", 0.125, 0.375, 0.2229], ["As", 0.375, 0.125, 0.2229], ["As", 0.125, 0.875, 0.2229], ["As", 0.375, 0.625, 0.2229], ["As", 0.625, 0.375, 0.2229], ["As", 0.875, 0.125, 0.2229], ["As", 0.625, 0.875, 0.2229], ["As", 0.875, 0.625, 0.2229], ["Ga", 0.0, 0.25, 0.1783], ["Ga", 0.25, 0.0, 0.1783], ["Ga", 0.0, 0.75, 0.1783], ["Ga", 0.25, 0.5, 0.1783], ["Ga", 0.5, 0.25, 0.1783], ["Ga", 0.75, 0.0, 0.1783], ["Ga", 0.5, 0.75, 0.1783], ["Ga", 0.75, 0.5, 0.1783], ["As", 0.125, 0.125, 0.1337], ["As", 0.375, 0.375, 0.1337], ["As", 0.125, 0.625, 0.1337], ["As", 0.375, 0.875, 0.1337], ["As", 0.625, 0.125, 0.1337], ["As", 0.875, 0.375, 0.1337], ["As", 0.625, 0.625, 0.1337], ["As", 0.875, 0.875, 0.1337], ["Ga", 0.9908, 0.0073, 0.0866], ["Ga", 0.2371, 0.2644, 0.088], ["Ga", 0.9947, 0.5034, 0.0884], ["Ga", 0.2494, 0.7543, 0.0877], ["Ga", 0.4976, 0.0014, 0.0894], ["Ga", 0.7507, 0.2495, 0.0876], ["Ga", 0.4895, 0.5085, 0.0903], ["Ga", 0.7491, 0.7533, 0.0919], ["As", 0.1216, 0.4035, 0.0385], ["As", 0.3571, 0.1228, 0.05], ["As", 0.1158, 0.8768, 0.042], ["As", 0.3819, 0.6391, 0.041], ["As", 0.6068, 0.3722, 0.0496], ["As", 0.8748, 0.1386, 0.0357], ["As", 0.6342, 0.8775, 0.0475], ["As", 0.858, 0.6233, 0.0458], ["Ga", 0.0097, 0.2715, 0.9901], ["Ga", 0.211, 0.029, 0.9983], ["Ga", 0.9996, 0.7283, 0.0039], ["Ga", 0.2747, 0.5208, 0.9898], ["Ga", 0.4632, 0.2673, 0.0081], ["Ga", 0.7339, 0.0075, 0.997], ["Ga", 0.5378, 0.7401, 0.999], ["Ga", 0.7215, 0.4978, 0.006], ["O", 0.8907, 0.8385, 0.4734], ["O", 0.074, 0.2514, 0.846], ["N", 0.3433, 0.7087, 0.4922], ["N", 0.7644, 0.6638, 0.7523], ["O", 0.276, 0.047, 0.8726], ["Al", 0.982, 0.9747, 0.9244], ["O", 0.6402, 0.3266, 0.8175], ["O", 0.2329, 0.1421, 0.7546], ["O", 0.4453, 0.9461, 0.638], ["O", 0.2088, 0.2921, 0.9066], ["Si", 0.3303, 0.8883, 0.6631], ["O", 0.5085, 0.5347, 0.6258], ["O", 0.9256, 0.4028, 0.477], ["Si", 0.7638, 0.2813, 0.6095], ["Al", 0.3526, 0.1985, 0.7823], ["O", 0.0474, 0.4996, 0.8805], ["O", 0.0371, 0.8635, 0.6046], ["O", 0.6885, 0.3757, 0.5012], ["O", 0.1189, 0.5975, 0.8035], ["Al", 0.0128, 0.722, 0.5911], ["O", 0.3062, 0.6219, 0.7291], ["Al", 0.3409, 0.0099, 0.5933], ["O", 0.593, 0.0774, 0.8362], ["O", 0.787, 0.382, 0.9761], ["Al", 0.803, 0.3562, 0.9237], ["Al", 0.0045, 0.7964, 0.8515], ["O", 0.9655, 0.3205, 0.933], ["O", 0.6065, 0.5899, 0.4544], ["O", 0.2314, 0.3453, 0.602], ["Al", 0.5926, 0.0747, 0.603], ["Al", 0.2661, 0.945, 0.9165], ["Al", 0.3858, 0.7531, 0.7457], ["O", 0.6522, 0.9442, 0.5883], ["Al", 0.5984, 0.3256, 0.7627], ["Si", 0.8651, 0.7519, 0.5128], ["O", 0.6854, 0.8933, 0.8892], ["Si", 0.6453, 0.6076, 0.9219], ["O", 0.6434, 0.4685, 0.7496], ["O", 0.4112, 0.9832, 0.4926], ["O", 0.2412, 0.4862, 0.5256], ["N", 0.0429, 0.3702, 0.6548], ["Al", 0.1056, 0.9957, 0.61], ["O", 0.4361, 0.3042, 0.7513], ["Al", 0.6496, 0.9283, 0.8375], ["Si", 0.0174, 0.3781, 0.7102], ["Al", 0.0878, 0.1076, 0.7437], ["Al", 0.4934, 0.0226, 0.6841], ["N", 0.2916, 0.756, 0.6478], ["Al", 0.7725, 0.5253, 0.7204], ["O", 0.6998, 0.48, 0.9012], ["O", 0.6119, 0.5907, 0.9738], ["O", 0.7921, 0.8118, 0.55], ["Al", 0.08, 0.8301, 0.7535], ["O", 0.0299, 0.1102, 0.6292], ["Al", 0.2782, 0.2621, 0.9541], ["O", 0.8955, 0.4367, 0.7229], ["O", 0.9776, 0.6916, 0.5349], ["O", 0.837, 0.2148, 0.5074], ["O", 0.3449, 0.9951, 0.9637], ["N", 0.454, 0.1127, 0.5769], ["O", 0.7624, 0.6882, 0.9254], ["O", 0.2401, 0.9849, 0.6408], ["O", 0.3923, 0.0458, 0.7924], ["Al", 0.6957, 0.1935, 0.8415], ["O", 0.8563, 0.4644, 0.8292], ["O", 0.0389, 0.4605, 0.5552], ["O", 0.7783, 0.6432, 0.4955], ["Si", 0.475, 0.0592, 0.9507], ["O", 0.1056, 0.6981, 0.7221], ["Si", 0.1991, 0.393, 0.648], ["Al", 0.3585, 0.66, 0.903], ["Si", 0.833, 0.7643, 0.7802], ["O", 0.3413, 0.6553, 0.8452], ["N", 0.5241, 0.6656, 0.8983], ["Al", 0.4135, 0.8379, 0.5165], ["Al", 0.9425, 0.3251, 0.5281], ["N", 0.2571, 0.574, 0.9353], ["O", 0.1997, 0.0525, 0.5676], ["O", 0.3435, 0.8653, 0.5666], ["Al", 0.9798, 0.5517, 0.8312], ["O", 0.0844, 0.0375, 0.4876], ["Al", 0.1654, 0.5738, 0.7521], ["Al", 0.7334, 0.1455, 0.6953], ["O", 0.5201, 0.3623, 0.6781], ["O", 0.7609, 0.885, 0.8001], ["O", 0.1079, 0.6092, 0.4711], ["Al", 0.1618, 0.1235, 0.5209], ["Al", 0.4341, 0.1216, 0.5219], ["Al", 0.664, 0.528, 0.5012], ["O", 0.9309, 0.854, 0.893], ["Si", 0.5218, 0.607, 0.583], ["O", 0.3865, 0.6331, 0.57], ["O", 0.906, 0.702, 0.8227], ["O", 0.1568, 0.6723, 0.5732], ["O", 0.8478, 0.9395, 0.9581], ["Al", 0.1758, 0.3714, 0.5533], ["O", 0.6193, 0.5803, 0.8272], ["Al", 0.4402, 0.0122, 0.8451], ["Al", 0.9697, 0.2136, 0.6583], ["O", 0.3437, 0.3703, 0.9864], ["Al", 0.7077, 0.4556, 0.8434], ["O", 0.568, 0.821, 0.5215], ["O", 0.4837, 0.0106, 0.9033], ["Al", 0.9635, 0.1382, 0.8378], ["Al", 0.5207, 0.8429, 0.9027], ["Al", 0.2208, 0.6566, 0.6817], ["Al", 0.2859, 0.7358, 0.591], ["Al", 0.9703, 0.4621, 0.6087], ["Si", 0.4136, 0.2873, 0.6986], ["Al", 0.2126, 0.7277, 0.825], ["O", 0.6233, 0.0766, 0.6607], ["O", 0.6539, 0.2119, 0.7352], ["O", 0.615, 0.7108, 0.5904], ["O", 0.7585, 0.2596, 0.8855], ["O", 0.697, 0.1858, 0.577], ["Al", 0.7944, 0.8339, 0.919], ["Si", 0.6011, 0.4503, 0.6498], ["Al", 0.8555, 0.0125, 0.7733], ["O", 0.4047, 0.4342, 0.4718], ["Al", 0.6859, 0.2268, 0.5221], ["O", 0.0196, 0.2278, 0.7148], ["Al", 0.4965, 0.6934, 0.8359], ["O", 0.5728, 0.1485, 0.4939], ["Si", 0.6533, 0.8272, 0.5622], ["O", 0.5013, 0.6945, 0.7745], ["O", 0.3314, 0.2548, 0.8308], ["O", 0.424, 0.1979, 0.9511], ["Al", 0.2914, 0.9755, 0.7559], ["O", 0.5485, 0.8472, 0.9579], ["O", 0.1605, 0.1814, 0.9793], ["O", 0.0035, 0.0714, 0.7883], ["O", 0.3008, 0.2028, 0.5043], ["N", 0.3903, 0.9032, 0.7138], ["O", 0.1228, 0.7191, 0.8745], ["O", 0.8273, 0.0522, 0.7228], ["O", 0.2864, 0.3333, 0.6827], ["O", 0.2027, 0.5328, 0.6524], ["O", 0.2816, 0.8151, 0.7804], ["O", 0.926, 0.8518, 0.7563], ["N", 0.5046, 0.8573, 0.8417], ["Al", 0.0659, 0.3462, 0.8915], ["O", 0.4145, 0.1479, 0.6936], ["O", 0.1276, 0.9546, 0.9432], ["O", 0.5952, 0.0801, 0.9773], ["Al", 0.1117, 0.5925, 0.528], ["O", 0.816, 0.1181, 0.8178], ["O", 0.0186, 0.6623, 0.9549], ["Al", 0.3771, 0.5599, 0.5139], ["O", 0.5455, 0.5399, 0.5371], ["O", 0.0951, 0.8387, 0.8107], ["Al", 0.2249, 0.1957, 0.8616], ["O", 0.8738, 0.347, 0.5824], ["O", 0.9797, 0.0808, 0.8872], ["O", 0.3438, 0.8162, 0.908], ["O", 0.7024, 0.5225, 0.6725], ["Al", 0.112, 0.6126, 0.9158], ["O", 0.141, 0.9587, 0.7321], ["O", 0.1226, 0.4357, 0.7365], ["O", 0.6599, 0.3789, 0.611], ["N", 0.8123, 0.2338, 0.6553], ["O", 0.0862, 0.2584, 0.5309], ["Al", 0.6266, 0.6073, 0.7731], ["O", 0.9462, 0.6072, 0.618]]}, "definitions": "The barrier for holes is the channel's valence edge less the insulator's, and that for electrons is the insulator's conduction edge less the channel's. By our own rule, the glass's valence edge passes over one filled level for every 20 anions, which in oxides usually puts it 0.2 to 0.7 eV under the highest, and with nitrogen can put it further. Its conduction edge passes over up to as many empty levels that are spread over fewer than ten atoms.", "run_times": ["r²SCAN and HSE06 on the channel's crystal in our DFT code (8 atoms): 46 s on 16 vCPUs (Intel Xeon).", "melt, quench and vibrations of the glass with PET-MAD, 6 runs (126 atoms): 1,116 to 2,886 s each on 4 vCPUs (AMD EPYC, Intel Xeon).", "r²SCAN relaxation of the glass in our DFT code, 6 runs (126 atoms): 120 to 196 s each on 16 vCPUs (AMD EPYC, Intel Xeon).", "levels of the glass in our DFT code, once with HSE06 and twice with dielectric-dependent PBE0, 6 runs (126 atoms): 139 to 372 s each on 16 vCPUs (AMD EPYC).", "melt and quench of the insulator on the channel with PET-MAD, 10 runs (251 atoms): 688 to 3,510 s each on 16 vCPUs (AMD EPYC, Intel Xeon).", "r²SCAN relaxation of the stack in our DFT code, 10 runs (251 atoms): 150 to 389 s each on 16 vCPUs (AMD EPYC, Intel Xeon)."]}